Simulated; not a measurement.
{"formula": "BiMg2FeO6", "space_group": "R3", "property": "refractive index and optical absorption", "method": {"name": "r²SCAN+U by independent particles, moved to HSE06's gap, without excitons, local fields, phonons or spin–orbit coupling", "program": "dft", "known_error": "We have no test on magnets, and in our tests on 54 other crystals with direct gaps over 1.2 eV, it missed the refractive index measured below the gap by 3% on average."}, "notes": ["In a magnet one shift for all transitions is crude, and those within an ion's own shell, which colour many such crystals, are missing. If p, d or f levels of Bi form a band edge, spin–orbit coupling mixes them, which can brighten a weak or forbidden transition, though not one that parity forbids.", "The onsets share the error of HSE06's gap. In our tests on 44 magnetic insulators of 3d metals, HSE06 missed the measured gap, mostly an edge of absorption, by 0.7 eV on average, and was usually too wide.", "The remaining notes are on the crystal's structure and ground state.", "In our tests on oxides, the gap in r²SCAN with a U missed measured ones by 0.5 eV on average, and was about as often too wide as too narrow.", "r²SCAN+U can choose the wrong magnetic order, or give one to a crystal that really has none."], "caution": "Some of these results are doubtful; see the notes after them.", "structure": {"cell": {"a": 5.235, "c": 14.054}, "sites": [["Bi", "3a", 0, 0, 0], ["Mg", "3a", 0, 0, 0.2082], ["Mg", "3a", 0, 0, 0.7088], ["Fe", "3a", 0, 0, 0.4973], ["O", "9b", 0.0091, 0.6986, 0.1042], ["O", "9b", 0.0391, 0.3707, 0.2687]], "relaxed_in": "r²SCAN+U (U = 2.5 eV on Fe)", "starting_structure": "a calculated one from the Alexandria database"}, "values": {"refractive_index_at_long_wavelengths": 2.17, "electronic_permittivity": 4.71, "refractive_index_at_589_nm": 2.3, "refractive_index_at_589_nm_by_polarisation": {"across c": 2.31, "along c": 2.29}, "birefringence_at_long_wavelengths": 0.04, "birefringence_at_589_nm": 0.038, "abbe_number": null, "onset_of_direct_absorption_at_1_per_μm_eV": 3.06, "onset_above_band_gap_eV": 0.46, "onset_of_direct_absorption_at_10_per_μm_eV": 3.25, "direct_absorption_at_589_nm_per_μm": 0, "efficiency_of_an_ideal_solar_cell_0.5_μm_thick_by_direct_absorption_percent": 4.4}, "ground_state": {"method": "r²SCAN+U", "program": "dft", "energy_above_hull_meV_per_atom": 21, "magnetic_order": "antiferromagnetic"}, "notes_on_the_results": {"notes": ["Every transition is moved up by 0.89 eV, which makes the least direct gap 2.60 eV, as in HSE06. That is also its band gap.", "The transition across r²SCAN+U's least direct gap is forbidden or nearly so: its Kane energy 2|p|²/m is under 0.01 eV. The first transition at that point whose mean Kane energy is 1 eV or more lies 0.61 eV higher.", "Direct absorption that is under 1 per μm, but can still matter in a thick piece, begins at the least direct gap of 2.60 eV.", "The polarisations' onsets lie close together: their spread, from where one reaches 1 per μm to where all do, is 0.04 eV.", "Up to 10 eV, the mean ε₂, smoothed, has peaks of 4.8 at 4.7 eV, 4.4 at 5.4 eV and 3.7 at 9.7 eV.", "The mean index rises by 0.1327 from 656 to 486 nm, for an Abbe number of 9.8, which doesn't count, since the crystal absorbs at or near those wavelengths.", "Sunlight (AM1.5G) offers 5.0 mA/cm² above the band gap of 2.60 eV, of which a film 500 nm thick on a mirror, with no reflection at its front, absorbs 2.1. With only the radiative loss of a perfect absorber with that gap, a film's efficiency would be 4.4%.", "The order of its spins splits polarisations that the given structure makes alike, so the spread of the onsets is unsure, and the birefringence may owe something to that order."]}, "run_times": {"this_property": ["HSE06 single point with band energies (20 atoms, 32 k-points, bands at 1 k-point, spin-polarised): 58 s on 16 vCPUs (AMD EPYC).", "r²SCAN+U single point with independent-particle optics, 2 runs (20 atoms, 216 k-points, spin-polarised): 1.9 min (1 k-point for the optics, 38 empty bands) and 82 min (63 empty bands) on 16 vCPUs (AMD EPYC).", "Together these used 23 vCPU-hours."]}}